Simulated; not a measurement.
{"property": "capture of carriers at a defect's level", "host": "α-quartz SiO₂", "formula": "SiO2", "space_group": "P3_221", "defect": "Nb on a site of Si", "symbol": "Nb_Si", "level": "(0/-1)", "series": ["Capture at the levels of Nb_Si in α-quartz SiO₂", "Capture at the (0/-1) level of Nb_Si in α-quartz SiO₂, alone and with a neighbouring defect", "Capture at the (0/-1) level of defects on a site of Si in α-quartz SiO₂", "Capture at the (0/-1) level of Nb on a cation's site, in several hosts"], "method": "Every value is calculated by DFT, and not measured, in our plane-wave PAW DFT code. Each is under its method's name: the screened hybrid HSE06; DD-r²SCAN, which is r²SCAN with a share of 1/ε∞ = 0.417 of unscreened exact exchange; the middle-range hybrid HISS; or plain r²SCAN, whose gap is too narrow. The cell has 144 sites, on r²SCAN's lattice, with one mean-value k-point and smooth cutoffs centred on 510 eV (HSE06 and HISS) and 540 eV (DD-r²SCAN and r²SCAN). Each charge's start came from a search of many sites, shapes and spins in r²SCAN and HSE06. HSE06 relaxed those starts. To find two states that a downhill path joins, one charge's structure is then given the other charge and relaxed. Each method relaxed both states at those spins, and followed each along the line through the minima, with closed shells kept unpolarised. Lower electronic states were searched for at both minima's structures, and not at the other points. The points take a looser SCF tolerance than the default, which moved a test's energy by under 0.2 meV. Where the carrier leaves its orbital on the defect, the difference of the two curves is extended as a straight line. Levels have Kumagai and Oba's correction (Phys. Rev. B 89, 195205), and count from that method's own band edges. The ions beyond the cell are added, as a second vibration that a point charge displaces, to the relaxation energies, Huang–Rhys factors, light, barriers and cross-sections. Cross-sections follow Alkauskas, Yan and Van de Walle (Phys. Rev. B 90, 075202), on each method's anharmonic curves. All take HSE06's electron–phonon coupling with the bands within 26 meV of the edge, uncorrected for the cell's charge, and a point charge's Sommerfeld factor at HSE06's harmonic mean mass. That analysis is by our own code. There is no spin–orbit coupling, dispersion term, vibrational entropy or narrowing of the gap by vibrations.", "lab_check": {"result": "This kind missed most of the marks that were set before it was compared with measurements. Only its levels passed. The figures are HSE06's, mostly for Si, Ge and GaN, and no gate oxide or silicon nitride was checked.", "levels": "Passed in HSE06 and DD-r²SCAN, and missed in the other two. 55 of 57 were found, and missed by 0.13 eV on average (10% of the gap), and by up to 0.67. DD-r²SCAN's missed by 0.13, HISS's by 0.18 and r²SCAN's by 0.28. Differences within a host missed by 0.14 eV, which is 90% of their mean size, though those over 0.2 eV had the right sign in 93% of pairs. The only three in oxides (Ga₂O₃ and ZnO) were all about 0.4 eV too shallow (34 to 71% of their depth). HSE06's gaps of GaN and AlN are 8% too narrow, and the other hybrids' 5 to 16% too wide. Oxides' gaps may be further off.", "relaxation_energies": "Missed. 20 were too large by 0.17 eV on average (53% of the measured mean), as an offset and not a factor, and the other hybrids' were larger still. In GaN about 0.07 eV of that comes from how the measured ones are defined. Changes within a host were good to 28%, and those over 0.1 eV had the right sign in 96% of pairs. Ten phonon energies were 37% too low, largely as they leave out the ions beyond the cell.", "light": "Missed. All 16 energies were too low, by 0.45 eV on average (17%; DD-r²SCAN's missed by 12% and HISS's by 11%) and by up to 1.3 in ZnO, though changes over 0.2 eV within a host all had the right sign. Ten widths in GaN were within 11% on average, but their order was unreliable.", "cross_sections": "Missed badly. 30 of 44 got a value. The 16 that release under three times their relaxation energy were off by a median factor of 10, and by up to 10⁵. The other 14 were off by a median factor of about 6,000, and by up to 10¹⁰ or more, nearly all too low, as were all 7 at attractive centres.", "barriers": "Missed. The cross-sections' own had a value for only 11, which missed by 0.02 eV on average, or as much as their size. Of the 16 classical barriers on the curves, 8 were under 0.1 eV, and the rest were 0.12 to 2.3 eV. So a high barrier or a small cross-section here doesn't show that the real capture is slow."}, "known_error": "A random sample, of 69 levels of 25 defects, was repeated in HSE06 in a cell about twice as large, at one k-point. In gaps over 2 eV the levels moved by 0.3% of the gap on average, the relaxation energies by 1.5% of their mean and the barriers by 5% of theirs. In narrower gaps those were 1.3%, 7% and 27%, the last mostly in a few cases. Cross-sections typically moved under twofold, but at worst by over 10⁵ (in Ge). By the later, fuller set of those repeats, about one in nine distances between the minima, and one in seven Huang–Rhys factors, moved by 10% or more. Searching 26 crossings in all coordinates changed their barriers by about 20% of their mean, and lowered 5 by over 0.1 eV. In a small cell, VASP's HSE06 repeated 172 sums of the two relaxation energies to 0.3% of their mean in the wider gaps, and to 0.5% in the narrower. In one more it ended in another electronic state, and was 55% higher. A barrier that rests on an extended curve is rough. Searching 47 defects again, with three times the random moves, found a state that was over 0.1 eV lower at 5 of their 154 stable charges (3%), all in oxides.", "definitions": "Q is the mass-weighted distance along the straight line from the higher charge's minimum (x = 0) to the lower's (x = 1). A charge's relaxation energy is its energy at the other's structure above its own minimum. Its phonon energy is from the cell's curvature along Q about that minimum, and its Huang–Rhys factor counts the phonons in its relaxation. A barrier on the curves is the least classical energy at which the two states meet, with the carrier at its band's edge. Tunnelling or a crossing off the line can make a real activation energy far lower, and a repulsive centre's field adds to it. Marcus's is (released − λ)²/4λ, for the mean relaxation energy λ, where the two are within twofold. A capture is inverted if it releases more than the final charge's relaxation energy. Light's energies are vertical ones, between the level and that band's edge. They're given where they lie in the gap and both charges keep the carrier on the defect, and don't show that it glows. A width is at half height, for a Gaussian. It takes one vibration along the line for all those in the cell, and so is narrower than they would give wherever soft and stiff ones both take part. A cross-section is for direct capture by many phonons alone, into one final structure, and is the coefficient over √(3kT/m), with the density-of-states mass. It leaves out capture through excited or hydrogen-like states, other vibrations, Auger capture and light, so a real one can be far larger. The carrier is taken to be in its band, though many oxides trap holes by themselves. A host's atom between the sites, with an empty site beside it, has sometimes just swung aside by about 1 Å, with its bonds whole. A small v is a vacancy.", "notes_with_values_in_HSE06_unless_they_name_another_method": ["Some of these results are doubtful; see the notes after them."], "band_gap_eV": {"HSE06": 7.82, "DD-r²SCAN": 10.58, "HISS": 8.97, "r²SCAN": 6.61}, "level_above_valence_band_eV": {"HSE06": 6.74, "DD-r²SCAN": 8.25, "HISS": 7.33, "r²SCAN": 5.9}, "distance_between_the_minima_u½Å": {"HSE06": 2.86, "DD-r²SCAN": 2.78, "HISS": 2.79, "r²SCAN": 2.9}, "longest_move_of_an_atom_Å": {"HSE06": 0.27, "DD-r²SCAN": 0.29, "HISS": 0.27, "r²SCAN": 0.28}, "part_of_each_relaxation_energy_from_ions_beyond_the_cell_eV": 0.33, "states": [{"charge": 0, "net_spin_μB": 1, "structure_in_HSE06": "One Nb lies on a 4-fold site of Si, with 4 O at 1.89 to 1.90 Å.", "relaxation_energy_eV": {"HSE06": 1.33, "DD-r²SCAN": 1.39, "HISS": 1.38, "r²SCAN": 1.3}, "phonon_energy_meV": {"HSE06": 32, "DD-r²SCAN": 34, "HISS": 33, "r²SCAN": 31}, "Huang_Rhys_factor": {"HSE06": 34.0, "DD-r²SCAN": 34.0, "HISS": 34.0, "r²SCAN": 34.0}}, {"charge": -1, "net_spin_μB": 2, "structure_in_HSE06": "One Nb lies on a 4-fold site of Si, with 4 O at 1.97 to 2.02 Å.", "relaxation_is_a_rough_one_from_an_extended_curve_in": "r²SCAN", "relaxation_energy_eV": {"HSE06": 1.26, "DD-r²SCAN": 1.35, "HISS": 1.33, "r²SCAN": 1.2}, "phonon_energy_meV": {"HSE06": 33, "DD-r²SCAN": 34, "HISS": 34, "r²SCAN": 32}, "Huang_Rhys_factor": {"HSE06": 31.0, "DD-r²SCAN": 33.0, "HISS": 32.0, "r²SCAN": 30.0}}], "electron_capture": {"reaction": "Nb_Si(0) + e⁻ → Nb_Si(-1)", "centre": "neutral", "energy_released_eV": {"HSE06": 1.08, "DD-r²SCAN": 2.33, "HISS": 1.64, "r²SCAN": 0.7}, "barrier_rests_on_an_extended_curve_in": "r²SCAN", "barrier_on_the_curves_eV": {"HSE06": 0.01, "HISS": 0.02, "r²SCAN": 0.06}, "Marcus's_barrier_eV": {"HSE06": 0.01, "DD-r²SCAN": 0.17, "HISS": 0.02, "r²SCAN": 0.06}, "emitted_light_eV": {"DD-r²SCAN": 0.98, "HISS": 0.32}, "its_width_at_0_K_eV": {"DD-r²SCAN": 0.63}, "absorbed_light_that_frees_the_carrier_eV": {"HSE06": 2.41, "DD-r²SCAN": 3.73, "HISS": 3.02, "r²SCAN": 2.0}, "doubts_on_the_cross_section": "The coupling along the line is very weak, as it is where symmetry forbids it, so other vibrations, or a band just past the edge, may carry the capture.", "direct_multiphonon_cross_section_at_300_K_cm²": {"HSE06": 6.8e-19, "DD-r²SCAN": 1.2e-20, "HISS": 5e-19, "r²SCAN": 1.3e-19}, "its_range_among_the_hybrids_in_decades": 1.8, "in_HSE06": {"coupling_eV_per_u½Å": 0.0003, "coupling_taken_at": "Nb_Si(-1)", "Sommerfeld_factor_at_300_K": 1.0, "coefficient_at_300_K_cm³_per_s": 1.1e-11, "cross_section_cm²": {"150 K": 1.1e-18, "450 K": 5e-19}, "its_activation_energy_near_300_K_eV": -0.02}}, "hole_capture": {"reaction": "Nb_Si(-1) + h⁺ → Nb_Si(0)", "centre": "attractive", "energy_released_eV": {"HSE06": 6.74, "DD-r²SCAN": 8.25, "HISS": 7.33, "r²SCAN": 5.9}, "barrier_rests_on_an_extended_curve_in": "HSE06, DD-r²SCAN and HISS", "barrier_on_the_curves_eV": {"HSE06": "over 2.5", "DD-r²SCAN": "over 2.5", "HISS": "over 2.5", "r²SCAN": "over 2.5"}, "Marcus's_barrier_eV": {"HSE06": "over 2.5", "DD-r²SCAN": "over 2.5", "HISS": "over 2.5", "r²SCAN": "over 2.5"}, "emitted_light_eV": {"HSE06": 5.41, "DD-r²SCAN": 6.85, "HISS": 5.95, "r²SCAN": 4.61}, "its_width_at_0_K_eV": {"HSE06": 0.63, "DD-r²SCAN": 0.65, "HISS": 0.65, "r²SCAN": 0.62}, "absorbed_light_that_frees_the_carrier_eV": {"DD-r²SCAN": 9.6, "HISS": 8.66}, "doubts_on_the_cross_section": "In HSE06 the capture releases over three times its relaxation energy, where one vibration gives far too little, and other routes usually take over. An attractive centre often captures much faster through its hydrogen-like states.", "direct_multiphonon_cross_section_at_300_K_cm²": {"HSE06": "under 1e-24", "DD-r²SCAN": "under 1e-24", "HISS": "under 1e-24", "r²SCAN": "under 1e-24"}, "in_HSE06": {"coupling_eV_per_u½Å": 0.0063, "coupling_taken_at": "Nb_Si(0)", "Sommerfeld_factor_at_300_K": 63.0}}, "agreement_between_methods": {"the_level_lies": {"in the gap's upper half": "HSE06, DD-r²SCAN, HISS and r²SCAN"}, "the_lower_barrier_on_the_curves_is": {"the electron's": "HSE06, DD-r²SCAN, HISS and r²SCAN"}, "the_electron's_capture_is": {"not inverted": "HSE06 and r²SCAN", "inverted": "DD-r²SCAN and HISS"}, "the_hole's_capture_is": {"inverted": "HSE06, DD-r²SCAN, HISS and r²SCAN"}, "range_of_λ_among_the_hybrids_as_percent_of_its_mean": 6}, "atoms_in_HSE06": {"orbital_that_takes_the_carrier": "By Löwdin's projections at x = 0.5 and one k-point, which can make like atoms differ, it has 78% on Nb1 (mostly d), and 0% on the half of the atoms that is furthest from the defect.", "bonds_and_near_distances_that_change_most_Å_from_0_to_-1": ["O1–Nb1 1.892 → 2.021", "O2–Nb1 1.893 → 2.020", "O3–Nb1 1.900 → 1.970", "O4–Nb1 1.902 → 1.971", "Si1–O4 1.610 → 1.576", "Si2–O3 1.610 → 1.577"], "columns": "atom | place at x = 0, in Å from the defect's middle | move to x = 1, in Å | moments at x = 0 and 1, in μB | Bader charges likewise", "nearest_atoms": ["Nb1 | 0.00 0.00 0.00 | 0.08 0.00 -0.01 | 0.78 1.58 | 2.52 2.07", "O1 | -1.18 1.12 0.97 | -0.16 0.09 -0.20 | 0.04 0.08 | -1.45 -1.54", "O2 | -1.21 -1.12 -0.93 | -0.15 -0.10 0.20 | 0.05 0.08 | -1.45 -1.54", "O3 | 1.19 0.56 -1.37 | 0.06 0.01 -0.12 | 0.04 0.06 | -1.45 -1.53", "O4 | 1.23 -0.57 1.33 | 0.03 0.00 0.13 | 0.04 0.06 | -1.45 -1.53", "Si1 | 1.66 -2.03 1.86 | 0.00 0.00 0.03 | 0.01 0.02 | 3.34 3.33", "Si2 | 1.64 2.01 -1.90 | 0.01 0.02 -0.02 | 0.01 0.02 | 3.34 3.33", "O5 | 3.12 1.86 -2.51 | 0.03 0.14 -0.01 | 0.00 0.00 | -1.68 -1.68"]}, "curves_in_HSE06": {"columns": "x | Q in u½Å | the cell's energy in eV above its own minimum, of Nb_Si(0) | of Nb_Si(-1). Brackets mark a point that the curve leaves out, as one charge's electrons are changing their state there or before it, and a dash one that wasn't obtained.", "points": ["-1.70 | -4.85 | 2.586 | –", "-1.23 | -3.50 | 1.388 | –", "-0.79 | -2.26 | 0.592 | –", "-0.38 | -1.08 | 0.136 | (1.600)", "0.00 | 0.00 | 0.000 | 0.928", "0.25 | 0.71 | 0.062 | 0.541", "0.50 | 1.43 | 0.248 | 0.248", "0.75 | 2.14 | 0.560 | 0.063", "1.00 | 2.86 | 0.996 | 0.000", "1.37 | 3.92 | 1.874 | 0.146", "1.75 | 5.01 | 3.039 | 0.601", "2.15 | 6.15 | 4.513 | 1.395", "2.58 | 7.36 | (6.362) | 2.592"]}, "host_crystal": {"primitive_cell_Å": ["4.9192 0.0000 0.0000", "-2.4596 4.2602 0.0000", "0.0000 0.0000 5.4160"], "supercell_matrix": [[-2, 1, 0], [-2, -3, 0], [2, 1, 2]], "nearest_image_Å": 13, "means_over_directions_in_r²SCAN": {"optical_permittivity": 2.4, "static_permittivity": 4.5, "mean_longitudinal_optical_phonon_meV": 124}, "masses_of_one_band_and_valley_in_HSE06": {"electron": {"density_of_states": 0.49, "harmonic_mean": 0.49}, "hole": {"density_of_states": 4.2, "harmonic_mean": 3.0}}}, "notes_on_the_results": {"notes_with_values_in_HSE06_unless_they_name_another_method": ["A level that involves a strongly relaxed state can depend on the cell. "]}, "run_times": ["HSE06 relaxation and search for lower electronic states in our DFT code, 3 runs (144 atoms): 20 to 36 s each on one H200.", "HSE06 in our DFT code: both charges' relaxations, the points of both curves, and the searches for lower electronic states (144 atoms): 163 s on one H200.", "HSE06 relaxation of the perfect supercell, and band edges in the primitive cell, in our DFT code (144 atoms): 15 s on one H200.", "HSE06 electron–phonon couplings with the band edges in our DFT code (144 atoms): 136 s on one H100.", "DD-r²SCAN in our DFT code: both charges' relaxations, the points of both curves, and the searches for lower electronic states (144 atoms): 275 s on one H200.", "DD-r²SCAN relaxation of the perfect supercell, and band edges in the primitive cell, in our DFT code (144 atoms): 14 s on one H200.", "HISS in our DFT code: both charges' relaxations, the points of both curves, and the searches for lower electronic states (144 atoms): 223 s on one H200.", "HISS relaxation of the perfect supercell, and band edges in the primitive cell, in our DFT code (144 atoms): 24 s on one H200.", "r²SCAN in our DFT code: both charges' relaxations, the points of both curves, and the searches for lower electronic states (144 atoms): 565 s on 32 vCPUs (AMD EPYC).", "r²SCAN relaxation of the perfect supercell, and band edges in the primitive cell, in our DFT code (144 atoms): 10 s on 32 vCPUs (AMD EPYC)."]}